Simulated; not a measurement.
{"material": "amorphous SiO₂/largely crystalline HfO₂ with an oxide layer of Ti", "family": "dipole layers between amorphous silica and largely crystalline hafnia", "design": {"dopant": "Ti", "codopant": null, "share": 50}, "added_cations_1e14_per_cm2": {"Ti": 7.26}, "method": "Learned potentials made this structure. NEP89 quenched the two films, and PET-MAD relaxed them, and then, with every mass set to 25 u, melted the middle of the stack at 5000 K, held it at 3200 K for 4.5 ps, cooled it to 1400 K in 9 ps and then to 100 K, and relaxed it. r²SCAN at 500 eV (PAW, Γ point, dipole correction) then relaxed it for up to 12 steps, towards 0.12 eV/Å. Atoms tagged 0 stayed where the potentials put them, and those tagged 2 moved as one body. The undoped stacks' and crystalline oxides' values were calculated beforehand in the DFT code, with the same PAW files. A threshold shift is the vacuum step of a blank, which is the same stack with a layer of HfO₂, less this stack's.", "check_against_measurements": "This method missed its check: for six elements, differences between mean shifts were 0.32 V off, where 0.25 was allowed and predicting no change gives 0.44. That supports a large change's direction, and not its size. The other quantities are unchecked. Measured with Ti alone, in other stacks: about +0.25 V for 1 nm of its oxide (Maeng et al., Applied Physics Letters 96, 082905, 2010).", "limits": "There is no silicon channel, gate metal or fixed charge, and the layer was put at the interface by hand. The potentials have no explicit long-range electrostatics. PET-MAD's energies favour large dipoles more than r²SCAN's do, so it probably exaggerates differences between layers. The slab's free faces can set its gap. The melt's height is fixed by an assumed volume for each oxide, which the added thickness mostly repeats.", "note": "This is one small glass. Its step scatters from glass to glass by 0.6 to 1.2 V, depending on the layer, so only the mean of many is a prediction. A state's shares are as the DFT code divides it among the atoms, and another division would give other shares.", "zero_of_the_shifts": "The blank only adds HfO₂ to HfO₂, which should shift nothing, yet its vacuum step lies 0.26 ± 0.05 V from that of the stack with no layer, for an unknown cause. So the zero of these shifts is unsure by about that much, and those from the blank were mostly more negative than the measured ones. This layer's mean shift is negative from the blank and positive from the stack with no layer, so the calculation doesn't show which way it moves a threshold.", "threshold_shift_of_all_cells_V": {"mean": -0.029, "standard_error": 0.062, "cells": 127, "mean_from_the_stack_with_no_layer": 0.234}, "r2SCAN": {"vacuum_step_hafnia_less_silica_eV": -1.738, "slab_gap_eV": 3.429, "highest_filled_state_shares": {"O": 0.95, "Si": 0.0, "Hf": 0.05, "Ti": 0.0}, "lowest_empty_state_shares": {"O": 0.2, "Si": 0.0, "Hf": 0.04, "Ti": 0.75}, "threshold_shift_V": 0.036, "largest_force_left_eV_per_angstrom": 0.104, "dopants": {"Ti": {"effective_coordination_number": 4.52, "oxygen_bond_angstrom": 1.881, "share_of_its_oxygens_on_Si": 0.35, "share_of_its_oxygens_on_Hf": 0.58}}, "Si_O_Si_bridges": 40, "oxygens_on_one_Si": 16, "O_O_bonds": 0}, "structure_from_the_learned_potentials": {"cell_angstrom": [10.5, 10.5, 29.0], "elements": "O O O O O Si Si Si Si O Si Si O O O O O O O O Si Si O O Si Si O O O O Si O O Si Si O O Si O O Si Si Si Si O Si O O O O O O Si Si O O O Si O O O O O Si O O O O O Si O O Hf O Hf Hf Hf Hf O O O O O O O O O O O Hf O O O O O O O O O O O O O O Hf Hf Hf O O O O O Hf Hf Hf O O O O O Hf Hf Hf Hf Hf Hf O Hf O Hf Hf O O O O O Hf Hf O O Hf O O O O O O Ti O O Ti Ti O O O O Ti O O Ti Ti O O O O O Ti Ti", "tags": "011010011110010011100101011000111100001111111011100001110000000000111001221111211121211221222121121212211212212121211212122122221122111121222112111111111111111111111111", "positions_angstrom": [[1.5, 6.109, 8.683], [0.737, 10.066, 11.521], [4.698, 2.566, 16.261], [9.453, 1.032, 5.356], [8.072, 8.549, 14.562], [4.208, 8.184, 6.361], [9.647, 2.476, 6.151], [8.494, 7.256, 13.698], [1.335, 0.121, 14.842], [3.415, 9.105, 10.095], [7.948, 5.007, 9.532], [3.072, 6.487, 8.55], [7.533, 4.379, 8.052], [6.717, 3.864, 13.116], [8.498, 3.562, 5.737], [2.8, 2.696, 7.675], [1.949, 1.302, 9.819], [9.985, 7.458, 13.063], [5.21, 7.876, 11.543], [9.347, 2.106, 7.714], [7.524, 4.675, 6.466], [10.442, 2.439, 13.147], [7.769, 8.031, 7.795], [0.348, 3.88, 13.762], [6.704, 9.218, 7.825], [0.046, 6.701, 9.014], [7.418, 6.899, 12.549], [3.265, 4.152, 5.591], [8.193, 6.123, 6.081], [9.105, 8.671, 5.555], [5.117, 4.242, 13.007], [8.838, 2.487, 12.992], [9.653, 0.697, 9.785], [3.242, 1.835, 16.344], [9.963, 10.041, 5.867], [0.976, 9.902, 5.348], [5.645, 8.907, 6.64], [2.952, 1.328, 8.54], [4.883, 0.094, 11.392], [1.493, 8.287, 17.921], [6.217, 6.593, 11.511], [3.666, 7.786, 11.017], [0.571, 0.92, 10.618], [7.687, 3.081, 12.052], [9.441, 5.594, 9.393], [2.338, 2.895, 6.118], [2.772, 0.882, 15.128], [3.649, 6.514, 10.035], [6.886, 6.134, 10.085], [3.351, 7.867, 7.714], [0.69, 3.065, 5.986], [9.98, 10.101, 7.49], [4.397, 5.188, 6.229], [4.713, 10.056, 9.884], [5.938, 9.211, 9.256], [6.862, 1.83, 11.443], [5.934, 4.643, 6.026], [2.359, 10.478, 5.963], [3.961, 5.355, 7.797], [3.424, 9.337, 5.541], [2.252, 0.192, 7.595], [2.692, 1.472, 5.368], [4.458, 0.77, 8.803], [8.807, 7.499, 6.688], [10.143, 7.243, 7.551], [4.354, 6.725, 5.614], [0.184, 7.711, 10.282], [0.486, 2.172, 11.649], [8.095, 3.937, 10.747], [9.003, 0.622, 8.271], [7.481, 0.161, 7.841], [1.615, 9.151, 14.174], [3.979, 5.032, 23.223], [5.129, 3.281, 23.648], [7.957, 8.566, 19.422], [5.56, 3.429, 18.105], [0.404, 3.472, 18.101], [0.143, 9.977, 18.269], [10.379, 3.291, 23.652], [1.488, 10.13, 19.919], [2.224, 3.112, 16.504], [0.743, 10.04, 16.254], [2.687, 3.289, 23.599], [1.662, 6.749, 20.0], [5.45, 5.032, 21.834], [4.396, 4.638, 14.382], [6.46, 1.549, 18.05], [5.449, 8.534, 21.832], [10.376, 10.29, 23.647], [5.324, 10.191, 18.284], [7.934, 10.288, 23.597], [7.976, 8.538, 21.64], [5.45, 1.535, 21.829], [6.316, 8.36, 18.181], [2.685, 10.286, 23.594], [9.25, 0.071, 19.608], [1.569, 3.338, 19.917], [2.729, 1.541, 21.64], [5.166, 5.46, 11.979], [2.727, 8.539, 21.635], [8.621, 5.92, 14.71], [5.126, 10.284, 23.644], [5.124, 6.782, 23.647], [8.622, 6.274, 17.764], [2.937, 5.088, 19.44], [1.315, 10.29, 22.122], [2.636, 1.453, 19.501], [7.978, 5.036, 21.642], [10.375, 6.787, 23.648], [9.91, 8.062, 19.234], [7.933, 6.791, 23.598], [3.511, 6.968, 16.197], [6.568, 3.285, 22.122], [7.929, 1.536, 19.542], [1.318, 3.291, 22.124], [3.993, 10.302, 19.823], [7.248, 6.788, 20.099], [7.979, 1.54, 21.641], [6.721, 10.249, 19.924], [7.936, 3.288, 23.599], [3.172, 4.939, 15.865], [3.977, 8.534, 23.22], [9.228, 8.537, 23.225], [8.124, 5.031, 19.524], [6.564, 6.784, 22.123], [9.231, 5.037, 23.226], [2.683, 6.789, 23.59], [3.982, 1.534, 23.223], [3.981, 8.744, 17.747], [1.715, 7.905, 15.842], [6.566, 10.286, 22.122], [0.199, 8.539, 21.835], [4.158, 6.796, 19.36], [6.793, 3.329, 19.997], [8.232, 0.947, 15.639], [0.053, 6.958, 16.344], [9.231, 1.54, 23.227], [2.866, 8.475, 19.505], [0.201, 1.543, 21.836], [2.728, 5.034, 21.638], [1.313, 6.788, 22.119], [9.032, 2.98, 18.74], [3.996, 3.143, 19.356], [0.199, 5.038, 21.833], [10.044, 4.207, 16.37], [3.492, 0.933, 17.68], [4.239, 5.022, 17.609], [10.427, 5.215, 14.991], [8.693, 9.405, 17.464], [0.39, 1.174, 14.078], [4.94, 7.082, 17.569], [6.601, 1.779, 15.741], [4.36, 2.949, 12.358], [0.9, 1.463, 18.262], [6.203, 6.567, 16.172], [2.433, 7.651, 12.05], [7.775, 9.724, 15.943], [1.673, 5.246, 17.849], [10.137, 5.127, 19.251], [5.402, 1.458, 12.405], [0.106, 6.658, 18.264], [1.681, 5.926, 14.886], [6.613, 5.091, 18.195], [6.057, 10.318, 16.272], [5.952, 1.344, 14.12], [7.005, 3.581, 16.23], [0.734, 8.306, 11.927], [7.534, 5.458, 16.458]]}, "structure_after_r2SCAN": {"cell_angstrom": [10.5, 10.5, 29.0], "elements": "O O O O O Si Si Si Si O Si Si O O O O O O O O Si Si O O Si Si O O O O Si O O Si Si O O Si O O Si Si Si Si O Si O O O O O O Si Si O O O Si O O O O O Si O O O O O Si O O Hf O Hf Hf Hf Hf O O O O O O O O O O O Hf O O O O O O O O O O O O O O Hf Hf Hf O O O O O Hf Hf Hf O O O O O Hf Hf Hf Hf Hf Hf O Hf O Hf Hf O O O O O Hf Hf O O Hf O O O O O O Ti O O Ti Ti O O O O Ti O O Ti Ti O O O O O Ti Ti", "tags": "011010011110010011100101011000111100001111111011100001110000000000111001221111211121211221222121121212211212212121211212122122221122111121222112111111111111111111111111", "positions_angstrom": [[1.5, 6.109, 8.683], [0.743, 10.085, 11.52], [4.851, 2.519, 16.17], [9.453, 1.032, 5.356], [8.14, 8.557, 14.443], [4.208, 8.184, 6.361], [9.647, 2.476, 6.151], [8.55, 7.243, 13.618], [1.436, 0.164, 14.743], [3.422, 9.096, 10.084], [7.957, 5.018, 9.518], [3.072, 6.487, 8.55], [7.533, 4.379, 8.052], [6.719, 3.811, 13.092], [8.498, 3.562, 5.737], [2.8, 2.696, 7.675], [1.951, 1.289, 9.812], [10.057, 7.417, 13.021], [5.232, 7.869, 11.532], [9.347, 2.106, 7.714], [7.524, 4.675, 6.466], [10.47, 2.469, 13.088], [7.769, 8.031, 7.795], [0.392, 3.929, 13.645], [6.704, 9.218, 7.825], [0.054, 6.709, 9.009], [7.468, 6.87, 12.487], [3.265, 4.152, 5.591], [8.193, 6.123, 6.081], [9.105, 8.671, 5.555], [5.133, 4.227, 12.97], [8.861, 2.5, 12.973], [9.649, 0.687, 9.782], [3.388, 1.815, 16.245], [9.963, 10.041, 5.867], [0.976, 9.902, 5.348], [5.645, 8.907, 6.64], [2.952, 1.328, 8.54], [4.882, 0.08, 11.385], [1.651, 8.279, 17.801], [6.238, 6.588, 11.474], [3.689, 7.78, 11.006], [0.569, 0.917, 10.596], [7.708, 3.071, 12.017], [9.448, 5.612, 9.4], [2.338, 2.895, 6.118], [2.891, 0.901, 15.004], [3.66, 6.51, 10.029], [6.88, 6.144, 10.037], [3.351, 7.867, 7.714], [0.69, 3.065, 5.986], [9.98, 10.101, 7.49], [4.397, 5.188, 6.229], [4.714, 10.052, 9.873], [5.942, 9.207, 9.256], [6.899, 1.823, 11.376], [5.934, 4.643, 6.026], [2.359, 10.478, 5.963], [3.961, 5.355, 7.797], [3.424, 9.337, 5.541], [2.252, 0.192, 7.595], [2.692, 1.472, 5.368], [4.458, 0.77, 8.803], [8.807, 7.499, 6.688], [10.143, 7.243, 7.551], [4.354, 6.725, 5.614], [0.212, 7.742, 10.254], [0.477, 2.194, 11.588], [8.11, 3.961, 10.74], [9.003, 0.622, 8.271], [7.481, 0.161, 7.841], [1.687, 9.196, 14.065], [4.175, 5.013, 23.114], [5.325, 3.262, 23.538], [8.12, 8.554, 19.3], [5.708, 3.416, 17.999], [0.556, 3.452, 17.988], [0.303, 9.97, 18.17], [10.575, 3.271, 23.542], [1.656, 10.101, 19.81], [2.368, 3.082, 16.457], [0.881, 10.073, 16.163], [2.883, 3.269, 23.489], [1.833, 6.732, 19.89], [5.645, 5.013, 21.724], [4.44, 4.621, 14.355], [6.616, 1.541, 17.956], [5.644, 8.515, 21.722], [10.571, 10.27, 23.537], [5.488, 10.177, 18.19], [8.129, 10.269, 23.488], [8.171, 8.518, 21.53], [5.646, 1.516, 21.72], [6.476, 8.341, 18.069], [2.88, 10.266, 23.485], [9.399, 0.058, 19.489], [1.734, 3.346, 19.792], [2.924, 1.521, 21.53], [5.201, 5.447, 11.949], [2.922, 8.52, 21.525], [8.684, 5.927, 14.641], [5.322, 10.265, 23.535], [5.32, 6.763, 23.537], [8.763, 6.242, 17.648], [3.089, 5.079, 19.333], [1.51, 10.271, 22.012], [2.805, 1.438, 19.39], [8.173, 5.017, 21.533], [10.571, 6.768, 23.538], [10.068, 8.043, 19.118], [8.128, 6.772, 23.488], [3.603, 6.97, 16.134], [6.763, 3.265, 22.013], [8.089, 1.528, 19.433], [1.513, 3.272, 22.014], [4.163, 10.293, 19.727], [7.426, 6.774, 19.984], [8.175, 1.521, 21.532], [6.891, 10.237, 19.813], [8.132, 3.269, 23.489], [3.218, 4.961, 15.827], [4.172, 8.514, 23.111], [9.423, 8.518, 23.116], [8.28, 5.018, 19.411], [6.759, 6.765, 22.013], [9.426, 5.018, 23.117], [2.878, 6.77, 23.481], [4.178, 1.515, 23.113], [4.145, 8.743, 17.652], [1.833, 7.934, 15.728], [6.761, 10.266, 22.012], [0.394, 8.52, 21.726], [4.315, 6.784, 19.251], [6.963, 3.32, 19.888], [8.369, 0.938, 15.521], [0.162, 7.014, 16.228], [9.426, 1.52, 23.117], [3.026, 8.463, 19.392], [0.396, 1.524, 21.726], [2.924, 5.015, 21.528], [1.508, 6.769, 22.009], [9.184, 2.966, 18.608], [4.157, 3.113, 19.252], [0.394, 5.019, 21.724], [10.229, 4.243, 16.26], [3.624, 0.892, 17.569], [4.372, 4.995, 17.518], [10.527, 5.264, 14.866], [8.844, 9.396, 17.35], [0.469, 1.244, 14.044], [5.085, 7.072, 17.459], [6.734, 1.763, 15.628], [4.372, 2.936, 12.332], [1.047, 1.45, 18.196], [6.297, 6.549, 16.059], [2.466, 7.651, 12.047], [7.91, 9.724, 15.843], [1.82, 5.255, 17.725], [10.29, 5.117, 19.142], [5.441, 1.458, 12.353], [0.24, 6.644, 18.126], [1.779, 5.958, 14.779], [6.737, 5.095, 18.1], [6.207, 10.321, 16.184], [6.051, 1.274, 14.041], [7.144, 3.576, 16.142], [0.776, 8.318, 11.89], [7.636, 5.437, 16.361]]}, "run_times": ["melt and quench of 2 cells with the learned potential PET-MAD, 64 runs (168 atoms): 2,288 to 5,323 s each on 4 vCPUs (AMD EPYC, Intel Xeon).", "r²SCAN relaxation, 128 runs (168 atoms): 71 to 881 s each on 16 vCPUs (AMD EPYC, Intel Xeon).", "HSE06 single point, 4 runs (168 atoms): 429 to 846 s each on 16 vCPUs (AMD EPYC, Intel Xeon)."]}